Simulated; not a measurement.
{"formula": "FrLiZnS2", "space_group": "I-4m2", "property": "relaxed structure and formation energy", "method": {"name": "r²SCAN", "program": "dft", "known_error": "On compounds other than oxides and halides in our tests, it missed measured formation enthalpies by 0.06 eV per atom and volumes by 1.6% on average."}, "notes": ["A learned potential took the relaxation's first steps, and DFT finished it. No distortion of lower symmetry was looked for, except any that an order of spins or orbitals brings, so the crystal may be unstable against one.", "The values with spin–orbit coupling rest on a further run, with no atom moved. All the others leave it out.", "The hull is built from a list of measured and predicted phases of these elements, in the same method. Most of those were relaxed by a learned potential and then loosely by DFT, which in a few left the potential's cell as it was.", "Our list of phases has no other structure of this formula, so none was compared.", "Nearly all the compounds of Fr from which the hull is built are copies of like elements' compounds, so a missing competing phase is likelier than usual.", "Francium has no stable isotope, so this crystal is radioactive.", "The gap in r²SCAN is typically 20 to 30% too narrow, by our tests."], "structure": {"cell": {"a": 4.074, "c": 14.397}, "sites": [["Fr", "2a", 0, 0, 0], ["Li", "2c", 0, 0.5, 0.25], ["Zn", "2d", 0, 0.5, 0.75], ["S", "4e", 0, 0, 0.3389]], "relaxed_in": "r²SCAN", "before_relaxation": {"source": "a guess, made by putting other elements into another crystal's structure, with its cell estimated from like compounds, by learned potentials and a fit to DFT's volumes", "space_group": "I-4m2", "cell": {"a": 4.085, "c": 14.288}, "sites": [["Fr", "2a", 0, 0, 0], ["Li", "2c", 0, 0.5, 0.25], ["Zn", "2d", 0, 0.5, 0.75], ["S", "4e", 0, 0, 0.3415]]}}, "values": {"formation_energy_eV_per_atom": -1.303, "energy_above_hull_meV_per_atom": 0, "band_gap_eV": 2.91, "gap_is_direct": true, "least_direct_gap_eV": 2.91, "density_g_per_cm3": 4.99, "volume_Å3_per_atom": 23.9, "magnetic_order": "none", "formation_energy_with_spin_orbit_eV_per_atom": -1.304, "band_gap_with_spin_orbit_eV": 2.84, "least_direct_gap_with_spin_orbit_eV": 2.84, "dimensions_of_bonding": 3, "is_polar": false, "nearest_neighbours_Å": {"Li–S": 2.41, "Zn–S": 2.41, "Fr–S": 3.7}, "neighbours": {"Fr": "8 S at 3.70 Å [FrS₈ cube]", "Li": "4 S at 2.41 Å and 4 Zn at 2.88 Å [LiS₄ tetrahedron, angles 106 to 116°]", "Zn": "4 S at 2.41 Å and 4 Li at 2.88 Å [ZnS₄ tetrahedron, angles 106 to 116°]", "S": "2 Li at 2.41 Å, 2 Zn at 2.41 Å and 4 Fr at 3.70 Å"}, "lowest_mixture_of_other_formulas": [{"formula": "Fr2Zn3S4", "space_group": "Ibam", "share_of_atoms": 0.45, "formation_energy_eV_per_atom": -1.134, "structure_is_by_analogy": true}, {"formula": "Li2S", "space_group": "Fm-3m", "share_of_atoms": 0.3, "formation_energy_eV_per_atom": -1.511, "structure_is_from": "the Materials Project"}, {"formula": "Fr2ZnS2", "space_group": "Ibam", "share_of_atoms": 0.25, "formation_energy_eV_per_atom": -1.196, "structure_is_by_analogy": true}], "energy_above_that_mixture_meV_per_atom": -40}, "notes_on_the_results": {"notes": ["Through its 4 S, Li shares edges with 4 Zn, and corners with 4 Li (Li–S–Li 116°). Through its 4 S, Zn shares edges with 4 Li, and corners with 4 Zn (Zn–S–Zn 116°). That count leaves out Fr.", "The formation energy is relative to bcc Fr (a calculated form, as the solid has never been made), bcc Li, hcp Zn and orthorhombic S₈.", "The relaxed crystal is itself among the listed phases, one built by analogy with a form of CsLiZnS₂.", "No moments survive from a start with parallel spins.", "The band gap is direct, at Γ."]}, "run_times": {"relaxation_and_ground_state": ["The learned potential PET-MAD, first guess at the structure, which DFT may not use (5 atoms): 18 s on 4 vCPUs (AMD EPYC).", "r²SCAN single point, 3 runs (5 atoms): from 7 s (75 k-points) to 27 s (72 k-points, spin-polarised) on 4 vCPUs (Intel Xeon), summing to 52 s.", "r²SCAN relaxation (5 atoms, 72 k-points, 5 steps): 26 s on 4 vCPUs (Intel Xeon).", "r²SCAN single point with band energies, 2 runs (5 atoms, 72 k-points): 9 s (bands at 3 k-points) and 17 s (bands at 54 k-points) on 4 vCPUs (Intel Xeon).", "r²SCAN+SOC single point with band energies (5 atoms, 75 k-points, bands at 7 k-points): 29 s on 4 vCPUs (Intel Xeon).", "Together these used 10 vCPU-minutes."]}}